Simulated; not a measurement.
{"formula": "SrCuPS4", "space_group": "I-4", "property": "surface energy and band edges", "of": {"face": "(1 1 2)", "terminations": ["S, with SrCuP at 1.86 Å beneath it as cut", "S, with 2 S at 0.48 Å beneath it as cut"]}, "method": {"name": "r²SCAN+rVV10 on a slab, with HSE06 for the band edges that are marked so", "program": "dft", "known_error": "In our tests on ten faces, ionisation energies were on average 0.4 eV off in HSE06 and 0.8 in r²SCAN, and up to 1.1 and 1.7 too low (MgO), and seven faces' affinities 0.3 and 0.4 eV off on average, and up to 0.9 and 1.2; the surface energy is untested."}, "notes": ["The cut parts a slightly buckled plane of atoms, and a face that ends in the whole plane can have very different values.", "The cut breaks 7.1 Sr–S (2.94 to 3.49 Å) and 3.6 Cu–S (2.26 Å) bonds per nm², for the two new faces together.", "The slab's two sides differ, so its energy and stress are their means, and any pair of numbers is in the order of the terminations.", "The slab is bare and stoichiometric. A learned potential (PET-OMat) chose its cut and starting positions, from which r²SCAN+rVV10 relaxed it, with its middle held. A reconstruction may have been missed.", "The remaining notes are on the crystal's structure and ground state.", "r²SCAN+rVV10 puts Cu's and Ag's filled d levels too high, so such a compound's gap is typically 0.6 to 1.1 eV too narrow, and can close."], "caution": "Some of these results are doubtful; see the notes after them.", "structure": {"cell": {"a": 6.572, "c": 7.772}, "sites": [["Sr", "2a", 0, 0, 0], ["Cu", "2b", 0, 0, 0.5], ["P", "2c", 0, 0.5, 0.25], ["S", "8g", 0.1543, 0.2632, 0.3672]], "relaxed_in": "r²SCAN+rVV10", "starting_structure": "a calculated one from the Alexandria database", "slab": {"atoms": 42, "thickness_A": 17.9, "surface_cell": {"a": 6.06, "b": 9.29, "gamma": 90.0}}}, "values": {"mean_surface_energy_J_per_m2": 0.26, "ionisation_energy_eV": [5.61, 5.21], "electron_affinity_eV": [3.39, 3.0], "ionisation_energy_hse06_eV": [6.25, 5.88], "electron_affinity_hse06_eV": [3.1, 2.73], "mean_tensile_surface_stress_averaged_over_directions_N_per_m": 0.2, "outer_atoms_move_out_from_slab_middle_A": [{"S": -0.37}, {"S": 0.22}]}, "ground_state": {"method": "r²SCAN+rVV10", "program": "dft", "energy_above_hull_meV_per_atom": 114, "magnetic_order": "none"}, "notes_on_the_results": {"notes": ["Relaxing moves S atoms by up to 2.0 Å, so the values are of a face that has rearranged, and may no longer end as it was cut.", "The surface energy isn't converged with thickness: a thinner slab gives 0.32 J/m².", "The surface stress isn't converged with thickness: a thinner slab gives -0.1 N/m."]}, "run_times": {"this_property": ["The learned potential PET-OMat, first guess at the structure, which DFT may not use (7 atoms): 10 s on 4 vCPUs (Intel Xeon).", "The learned potential PET-OMat, screening and relaxations of candidate slabs, 4 runs (at most 128 atoms): from 73 s (1 face) to 7.3 min (13 faces) on 16 vCPUs, summing to 12 min.", "r²SCAN+rVV10 single point, 9 runs: from 10 s (28 atoms, 4 k-points, cell with vacuum) to 61 s (28 atoms, 81 k-points, cell with vacuum) on 16 vCPUs, summing to 4.3 min.", "r²SCAN+rVV10 single point, 4 runs: from 17 s (7 atoms, 96 k-points) to 31 s (14 atoms, 54 k-points) on 4 vCPUs (Intel Xeon), summing to 99 s.", "r²SCAN+rVV10 relaxation in a fixed cell, 3 runs (6 k-points, cell with vacuum): from 28 s (28 atoms, 7 steps) to 62 s (42 atoms, 9 steps) on 16 vCPUs, summing to 2.4 min.", "r²SCAN+rVV10 single point with band energies (42 atoms, 12 k-points, bands at 17 k-points, cell with vacuum): 45 s on 16 vCPUs (AMD EPYC).", "r²SCAN+rVV10 single point with band energies (7 atoms, 4×4×4 k-mesh, bands at 1 k-point): 13 s on 4 vCPUs (Intel Xeon).", "HSE06 single point with band energies (7 atoms, 4×4×4 k-mesh, bands at 2 k-points): 22 s on 16 vCPUs (Intel Xeon).", "HSE06 single point (28 atoms, 4 k-points, cell with vacuum): 24 s on 16 vCPUs (AMD EPYC).", "Together these used 5.5 vCPU-hours.", "These runs were for 4 cuts of its faces together."]}}